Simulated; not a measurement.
{"formula": "ScNiAl2", "space_group": "Cmcm", "property": "plasma frequency and Fermi velocity", "method": {"name": "r²SCAN", "program": "The DFT code and BoltzTraP2 26.3.1", "known_error": "In our tests on 28 metals, its plasma frequencies missed the measured ones by 13% in the median and were mostly too high, most of all in the magnets Fe and FeSn, at 1.7 and 2.6 times the measured."}, "notes": ["BoltzTraP2 interpolated the bands from 283 irreducible k-points. The sums over the Fermi surface are at 300 K, without spin–orbit coupling. The plasma frequency is Drude's, unscreened. All electrons are taken to have one mean free path λ, which isn't calculated. Correlations that make electrons heavier are left out."], "structure": {"cell": {"a": 3.996, "b": 9.475, "c": 6.663}, "sites": [["Sc", "4c", 0, 0.0664, 0.25], ["Ni", "4c", 0, 0.7896, 0.25], ["Al", "8f", 0, 0.3519, 0.0515]], "relaxed_in": "r²SCAN", "starting_structure": "a calculated one from the Materials Project"}, "values": {"plasma_frequency_eV": 4.03, "rms_fermi_velocity_1e5_m_per_s": 4.92, "resistivity_times_mean_free_path_1e-16_ohm_m2": 16.1, "lowest_plasma_frequency_eV": 3.1, "highest_plasma_frequency_eV": 4.83, "resistivity_times_mean_free_path_along_best_axis_1e-16_ohm_m2": 11.8, "resistivity_times_mean_free_path_along_worst_axis_1e-16_ohm_m2": 24.9}, "ground_state": {"method": "r²SCAN", "program": "dft", "energy_above_hull_meV_per_atom": 0, "magnetic_order": "none"}, "notes_on_the_results": {"notes": ["The plasma frequency is 4.83 eV along a, 3.96 along b and 3.10 along c, with a root mean square of 4.03.", "The resistivity times λ is 11.8 × 10⁻¹⁶ Ω m² along a, 16.2 along b and 24.9 along c, with a harmonic mean of 16.1."]}, "run_times": {"this_property": ["r²SCAN single point with band energies (8 atoms, 400 k-points, bands at 120 k-points): 13 s on 4 vCPUs (AMD EPYC).", "r²SCAN single point with band energies, 2 runs (8 atoms, 400 k-points): 7 s (bands at 283 k-points) and 7 s (bands at 320 k-points) on 16 vCPUs (AMD EPYC).", "BoltzTraP2, band interpolation and Boltzmann transport, 2 runs (8 atoms, 4 bands): 4 s (120 irreducible k-points) and 4 s (283 irreducible k-points) on 4 vCPUs (AMD EPYC).", "Together these used 5.1 vCPU-minutes."]}}